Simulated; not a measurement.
{"material": "Ag(001) on BP(110) (zinc blende structure)", "family": "metal films on covalent crystals", "design": {"metal": "Ag(001)", "substrate": "BP(110)"}, "interface": "Ag(001) on BP(110) (zinc blende structure)", "metal_structure": "fcc", "model": "A clean film on a clean face, at 0 K. It is strained to a common cell with at least six of its atoms to a layer, and never to a smaller one or a multiple of that, even where the two lattices match, so it usually meets the face at many different sites. The work of adhesion is the work to part them, or twice the metal's surface energy if that is less. The contact angle follows from it by the Young–Dupré equation.", "method": "r²SCAN+rVV10 with PAW at 450 eV, in the DFT code. The learned potential PET-MAD searched for the face's reconstruction and the film's placing, and DFT relaxed the lowest that it found, with the ceramic's lower half held and the film's outer layers rigid. There is no dipole correction. Each material's crystal and surface energy, and an insulator's band edges, were calculated once beforehand, and aren't among this design's timed runs.", "check_against_measurements": {"summary": "This method failed its check. The work of adhesion was compared with published wetting, mostly read at second hand. Nearly all is of liquid drops, whose works were divided by 0.78, the median ratio of the liquids' measured tensions to the calculated surface energies. On 27 pairs, changes were 0.65 J/m² off, where 0.45 was allowed and predicting none gives 0.61, and the values were 0.7 J/m² too high on average, perhaps because the measured faces were oxidised. Changes of metal on one crystal were 0.44 off, against 0.70, and changes of crystal 0.92, against 0.36. The angle was not scored, and the height and the barrier are unchecked. Only six of the listed crystals were compared, and no film of Sb, Bi or a compound.", "properties": {}}, "work_of_adhesion_J_per_m2": 1.51, "work_to_part_J_per_m2": 1.51, "work_to_part_before_sides_relax_J_per_m2": 2.18, "work_to_part_by_PET_MAD_J_per_m2": 1.16, "given_back_as_sides_relax_J_per_m2": {"film": 0.14, "ceramic": 0.52}, "contact_angle_degrees": 80, "metal_surface_energy_J_per_m2": 1.29, "ceramic_surface_energy_mean_of_both_faces_J_per_m2": 2.31, "first_layer_above_highest_ceramic_atom_angstrom": 2.07, "first_layer_to_nearest_ceramic_atom": {"Ag–B": {"least_angstrom": 2.35, "mean_angstrom": 2.68, "film_atoms": 11, "film_atoms_near_the_least": 8, "near_means_within_angstrom": 0.35}, "Ag–P": {"least_angstrom": 2.43, "mean_angstrom": 2.66, "film_atoms": 11, "film_atoms_near_the_least": 8, "near_means_within_angstrom": 0.35}}, "in_the_top_angstrom_of_a_cell_of_the_bare_face": "1 P and 1 B", "area_angstrom2": 87.1, "film_principal_strains": [0.0054, -0.0521], "angle_as_laid_between_film_shortest_in_plane_bond_and_face_shortest_repeat_degrees": 25.2, "k_mesh": [4, 2, 1], "electron_barrier_with_HSE06_edges_eV": 1.26, "ceramic_HSE06_gap_on_its_mesh_eV": 1.99, "barrier_range_over_the_middle_atoms_eV": 0.2, "barrier_definition": "The bulk's HSE06 conduction edge, lined up on the electrostatic potential at the slab's middle atoms, less the slab's r²SCAN+rVV10 Fermi level. The range is the span of those atoms' line-ups. That span is between single sites of a thin, relaxed slab, and isn't the mean's error. In 173 test designs the innermost atoms alone moved the mean by at most about 0.25 eV.", "bulk_HSE06_and_r2SCAN_edges_seconds_on_16_CPUs": 7, "structure_relaxed_by_PET_MAD": {"cell_angstrom": [[-6.406, 0.0, 0.0], [-3.203, -13.59, 0.0], [0.0, 0.0, 27.656]], "elements": ["B", "B", "B", "B", "B", "B", "P", "P", "P", "P", "P", "P", "B", "B", "B", "B", "B", "B", "P", "P", "P", "P", "P", "P", "B", "B", "B", "B", "B", "B", "P", "P", "P", "P", "P", "P", "B", "B", "B", "B", "B", "B", "P", "P", "P", "P", "P", "P", "B", "B", "B", "B", "B", "B", "P", "P", "P", "P", "P", "P", "B", "B", "B", "B", "B", "B", "P", "P", "P", "P", "P", "P", "Ag", "Ag", "Ag", "Ag", "Ag", "Ag", "Ag", "Ag", "Ag", "Ag", "Ag", "Ag", "Ag", "Ag", "Ag", "Ag", "Ag", "Ag", "Ag", "Ag", "Ag", "Ag", "Ag", "Ag", "Ag", "Ag", "Ag", "Ag", "Ag", "Ag", "Ag", "Ag", "Ag", "Ag", "Ag", "Ag", "Ag", "Ag", "Ag", "Ag", "Ag", "Ag", "Ag", "Ag"], "positions_angstrom": [[-4.804, -7.045, 5.973], [-4.804, -2.515, 5.973], [-8.008, -7.045, 5.973], [-1.601, -2.515, 5.973], [-4.804, -11.575, 5.973], [-8.008, -11.575, 5.973], [-6.406, -7.989, 5.5], [-6.406, -3.459, 5.5], [-3.203, -7.989, 5.5], [-3.203, -3.459, 5.5], [-6.406, -12.519, 5.5], [-3.203, -12.519, 5.5], [-6.406, -9.061, 7.23], [-6.406, -4.531, 7.23], [-3.203, -9.061, 7.23], [-3.203, -4.531, 7.23], [-3.203, -0.001, 7.23], [-6.406, -0.001, 7.23], [-4.805, -5.634, 7.231], [-4.805, -1.104, 7.231], [-1.601, -5.634, 7.231], [-1.601, -1.104, 7.231], [-4.805, -10.164, 7.231], [-8.008, -10.164, 7.231], [-4.805, -6.795, 8.842], [-4.805, -2.265, 8.842], [-1.602, -6.795, 8.842], [-1.602, -2.265, 8.842], [-4.805, -11.325, 8.842], [-8.008, -11.325, 8.842], [-6.406, -7.928, 8.842], [-6.406, -3.398, 8.842], [-3.203, -7.928, 8.842], [-3.203, -3.398, 8.842], [-6.406, -12.458, 8.842], [-3.203, -12.458, 8.842], [-6.403, -9.062, 10.443], [-6.408, -4.53, 10.445], [-3.205, -9.062, 10.445], [-3.205, -4.529, 10.445], [-3.203, 0.004, 10.453], [-0.002, 0.003, 10.448], [-4.804, -5.66, 10.453], [-4.811, -1.133, 10.454], [-1.6, -5.659, 10.441], [-1.607, -1.13, 10.448], [-4.803, -10.197, 10.453], [-8.006, -10.195, 10.453], [-4.801, -6.811, 12.051], [-4.83, -2.292, 12.043], [-8.005, -6.822, 12.01], [-1.625, -2.287, 12.031], [-4.789, -11.337, 12.056], [-7.994, -11.352, 12.045], [-6.395, -7.911, 12.061], [-6.438, -3.393, 12.067], [-3.192, -7.916, 12.059], [-3.227, -3.386, 12.069], [-6.392, -12.455, 12.089], [-3.195, -12.446, 12.08], [-6.343, -9.153, 13.51], [-6.493, -4.6, 13.565], [-3.133, -9.069, 13.589], [-3.255, -4.635, 13.514], [-3.212, -0.071, 13.601], [-6.408, -0.111, 13.521], [-4.874, -5.646, 13.667], [-4.809, -1.15, 13.659], [-1.67, -5.709, 13.64], [-1.603, -1.152, 13.648], [-4.725, -10.157, 13.668], [-7.948, -10.179, 13.638], [-3.687, -4.838, 15.864], [-1.192, -3.385, 15.403], [-4.987, -2.457, 15.766], [-5.388, -8.485, 15.712], [-2.719, -7.443, 15.402], [-6.523, -5.974, 15.846], [-6.914, -12.222, 15.418], [-4.299, -11.137, 15.878], [-7.982, -9.798, 16.054], [-5.697, -14.612, 15.987], [-9.409, -13.506, 15.85], [-5.76, -4.183, 17.927], [-3.136, -2.971, 17.954], [-0.537, -1.754, 17.962], [-7.231, -7.877, 17.938], [-4.588, -6.658, 17.905], [-1.956, -5.422, 17.965], [-8.734, -11.64, 17.987], [-6.086, -10.382, 18.008], [-3.494, -9.123, 17.945], [-7.553, -14.086, 17.988], [-4.935, -12.853, 18.018], [-3.893, -4.812, 20.118], [-1.272, -3.576, 20.118], [-5.058, -2.341, 20.118], [-5.349, -8.518, 20.118], [-2.728, -7.283, 20.118], [-6.514, -6.047, 20.118], [-6.805, -12.225, 20.118], [-4.184, -10.989, 20.118], [-7.97, -9.754, 20.118], [-5.64, -14.696, 20.118], [-9.426, -13.46, 20.118], [-5.786, -4.194, 22.156], [-3.165, -2.959, 22.156], [-0.545, -1.723, 22.156], [-7.242, -7.901, 22.156], [-4.621, -6.665, 22.156], [-2.001, -5.43, 22.156], [-8.698, -11.607, 22.156], [-6.077, -10.372, 22.156], [-3.457, -9.136, 22.156], [-7.533, -14.078, 22.156], [-4.912, -12.842, 22.156]]}, "structure_relaxed_by_DFT": {"cell_angstrom": [[-6.406, 0.0, 0.0], [-3.203, -13.59, 0.0], [0.0, 0.0, 27.656]], "elements": ["B", "B", "B", "B", "B", "B", "P", "P", "P", "P", "P", "P", "B", "B", "B", "B", "B", "B", "P", "P", "P", "P", "P", "P", "B", "B", "B", "B", "B", "B", "P", "P", "P", "P", "P", "P", "B", "B", "B", "B", "B", "B", "P", "P", "P", "P", "P", "P", "B", "B", "B", "B", "B", "B", "P", "P", "P", "P", "P", "P", "B", "B", "B", "B", "B", "B", "P", "P", "P", "P", "P", "P", "Ag", "Ag", "Ag", "Ag", "Ag", "Ag", "Ag", "Ag", "Ag", "Ag", "Ag", "Ag", "Ag", "Ag", "Ag", "Ag", "Ag", "Ag", "Ag", "Ag", "Ag", "Ag", "Ag", "Ag", "Ag", "Ag", "Ag", "Ag", "Ag", "Ag", "Ag", "Ag", "Ag", "Ag", "Ag", "Ag", "Ag", "Ag", "Ag", "Ag", "Ag", "Ag", "Ag", "Ag"], "positions_angstrom": [[-4.804, -7.045, 5.973], [-4.804, -2.515, 5.973], [-8.008, -7.045, 5.973], [-1.601, -2.515, 5.973], [-4.804, -11.575, 5.973], [-8.008, -11.575, 5.973], [-6.406, -7.989, 5.5], [-6.406, -3.459, 5.5], [-3.203, -7.989, 5.5], [-3.203, -3.459, 5.5], [-6.406, -12.519, 5.5], [-3.203, -12.519, 5.5], [-6.406, -9.061, 7.23], [-6.406, -4.531, 7.23], [-3.203, -9.061, 7.23], [-3.203, -4.531, 7.23], [-3.203, -0.001, 7.23], [-6.406, -0.001, 7.23], [-4.805, -5.634, 7.231], [-4.805, -1.104, 7.231], [-1.601, -5.634, 7.231], [-1.601, -1.104, 7.231], [-4.805, -10.164, 7.231], [-8.008, -10.164, 7.231], [-4.805, -6.795, 8.842], [-4.805, -2.265, 8.842], [-1.602, -6.795, 8.842], [-1.602, -2.265, 8.842], [-4.805, -11.325, 8.842], [-8.008, -11.325, 8.842], [-6.406, -7.928, 8.842], [-6.406, -3.398, 8.842], [-3.203, -7.928, 8.842], [-3.203, -3.398, 8.842], [-6.406, -12.458, 8.842], [-3.203, -12.458, 8.842], [-6.401, -9.067, 10.442], [-6.408, -4.528, 10.446], [-3.202, -9.064, 10.444], [-3.205, -4.53, 10.446], [-3.204, 0.003, 10.453], [-0.002, -0.001, 10.448], [-4.803, -5.653, 10.45], [-4.81, -1.129, 10.451], [-1.598, -5.653, 10.436], [-1.608, -1.126, 10.448], [-4.801, -10.193, 10.45], [-8.005, -10.192, 10.45], [-4.792, -6.807, 12.032], [-4.83, -2.293, 12.025], [-7.996, -6.821, 11.988], [-1.625, -2.284, 12.021], [-4.791, -11.341, 12.036], [-7.993, -11.35, 12.03], [-6.384, -7.906, 12.049], [-6.436, -3.39, 12.058], [-3.183, -7.912, 12.042], [-3.225, -3.386, 12.067], [-6.393, -12.453, 12.077], [-3.195, -12.446, 12.073], [-6.337, -9.15, 13.492], [-6.477, -4.601, 13.557], [-3.127, -9.076, 13.569], [-3.237, -4.636, 13.515], [-3.21, -0.068, 13.591], [-6.406, -0.113, 13.513], [-4.862, -5.651, 13.643], [-4.807, -1.148, 13.632], [-1.653, -5.712, 13.61], [-1.606, -1.146, 13.627], [-4.722, -10.159, 13.634], [-7.942, -10.175, 13.612], [-3.729, -4.808, 15.857], [-1.215, -3.408, 15.396], [-5.034, -2.442, 15.722], [-5.376, -8.459, 15.683], [-2.74, -7.424, 15.36], [-6.553, -5.999, 15.811], [-6.878, -12.204, 15.414], [-4.28, -11.101, 15.848], [-7.97, -9.773, 16.013], [-5.705, -14.634, 15.948], [-9.392, -13.46, 15.836], [-5.791, -4.185, 17.853], [-3.147, -2.973, 17.893], [-0.536, -1.743, 17.897], [-7.224, -7.878, 17.886], [-4.597, -6.651, 17.861], [-1.974, -5.431, 17.912], [-8.726, -11.626, 17.928], [-6.077, -10.376, 17.935], [-3.489, -9.106, 17.872], [-7.551, -14.079, 17.923], [-4.937, -12.849, 17.931], [-3.892, -4.816, 20.012], [-1.272, -3.58, 20.012], [-5.057, -2.344, 20.012], [-5.348, -8.522, 20.012], [-2.728, -7.286, 20.012], [-6.513, -6.051, 20.012], [-6.804, -12.228, 20.012], [-4.184, -10.993, 20.012], [-7.969, -9.757, 20.012], [-5.64, -14.699, 20.012], [-9.425, -13.464, 20.012], [-5.785, -4.198, 22.05], [-3.164, -2.962, 22.05], [-0.544, -1.727, 22.05], [-7.241, -7.904, 22.05], [-4.62, -6.669, 22.05], [-2.0, -5.433, 22.05], [-8.697, -11.61, 22.05], [-6.076, -10.375, 22.05], [-3.456, -9.14, 22.05], [-7.532, -14.081, 22.05], [-4.912, -12.846, 22.05]]}, "run_times": ["search of a film's placings with PET-MAD (116 atoms): 75 s on 16 vCPUs (Intel Xeon).", "r²SCAN+rVV10 relaxation of a slab, 5 runs (44 to 116 atoms): 54 to 219 s each on 16 vCPUs (AMD EPYC, Intel Xeon).", "r²SCAN+rVV10 levels of a slab (116 atoms): 77 s on 16 vCPUs (Intel Xeon)."]}